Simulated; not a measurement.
{"formula": "C14H18N2O3S", "space_group": "P-1", "property": "Bader charges", "method": {"name": "r²SCAN+rVV10, with Bader's analysis of the density", "program": "our DFT code", "known_error": "In our tests on over 100 crystals, our DFT code's and VASP's mean charges of an element differed by 0.01 e in the median, and by about 0.3 e at most, in perchlorates, where our DFT code's match a calculation with all the electrons."}, "notes": ["Sites are numbered by element in the order of the structure's list, and are given only where an element's atoms differ by 0.05 e or more.", "A Bader charge is not an oxidation state: in a salt it's usually smaller, and in an alloy it also counts how the atoms share the space.", "Our own script averages the atoms' charges, and gives any maximum of the density on a bond between two like atoms of a non-metal or metalloid to those atoms.", "The remaining notes are on the crystal's structure and ground state.", "In a crystal of molecules, the gap in r²SCAN+rVV10 was typically 35 to 45% narrower than by G₀W₀ in our tests."], "caution": "The crystal's structure or ground state is in some doubt; see the notes after the results.", "structure": {"cell": {"a": 8.192, "b": 9.231, "c": 10.967, "alpha": 111.65, "beta": 106.3, "gamma": 98.25}, "sites": [["C", "2i", 0.018, 0.2539, 0.2134], ["C", "2i", 0.0192, 0.268, 0.8274], ["C", "2i", 0.123, 0.9013, 0.8401], ["C", "2i", 0.0928, 0.3489, 0.3724], ["C", "2i", 0.1684, 0.4086, 0.8696], ["C", "2i", 0.2132, 0.9471, 0.3634], ["C", "2i", 0.2294, 0.5068, 0.4163], ["C", "2i", 0.2501, 0.5189, 1.0112], ["C", "2i", 0.2299, 0.434, 0.7705], ["C", "2i", 0.2688, 0.0317, 0.5209], ["C", "2i", 0.3637, 0.1, 0.0661], ["C", "2i", 0.3869, 0.6537, 0.052], ["C", "2i", 0.3693, 0.5664, 0.8108], ["C", "2i", 0.4471, 0.6795, 0.9521], ["H", "2i", -0.0155, 0.3729, 0.4098], ["H", "2i", 0.0354, 0.6719, 0.8372], ["H", "2i", 0.124, 0.2227, 0.1746], ["H", "2i", 0.171, 0.5817, 0.369], ["H", "2i", 0.1741, 0.0247, 0.3128], ["H", "2i", 0.182, 0.9038, 0.036], ["H", "2i", 0.161, 0.0713, 0.5511], ["H", "2i", 0.1524, 0.275, 0.4204], ["H", "2i", 0.2036, 0.4981, 0.0882], ["H", "2i", 0.1687, 0.3481, 0.6608], ["H", "2i", 0.3174, 0.9032, 0.3301], ["H", "2i", 0.2828, 0.5791, 0.5301], ["H", "2i", 0.3395, 0.1286, 0.8914], ["H", "2i", 0.3403, 0.4822, 0.3827], ["H", "2i", 0.3089, 0.9531, 0.5706], ["H", "2i", 0.3806, 0.1384, 0.5615], ["H", "2i", 0.4484, 0.7414, 0.1615], ["H", "2i", 0.4188, 0.5827, 0.7342], ["O", "2i", 0.026, 0.7721, 0.0901], ["O", "2i", 0.0629, 0.8089, 0.3121], ["O", "2i", 0.1509, 0.9661, 0.7658], ["N", "2i", 0.2185, 0.9654, 0.9832], ["N", "2i", 0.4117, 0.1837, -0.0023], ["S", "2i", 0.4627, 0.1374, 0.2339]], "relaxed_in": "r²SCAN+rVV10", "starting_structure": "a measured one from the Crystallography Open Database"}, "values": {"mean_charges_e": {"C": 0.33, "H": 0.09, "O": -1.21, "N": -1.32, "S": 0.06}, "charges_of_unlike_sites_e": {"C1": -0.01, "C2": 1.63, "C3": 1.47, "C4": 0.05, "C5": -0.02, "C6": 0.44, "C7": -0.02, "C8": -0.01, "C9": -0.03, "C10": -0.01, "C11": 0.69, "C12": 0.0, "C13": -0.01, "C14": 0.4, "H1": 0.01, "H2": 0.05, "H3": 0.06, "H4": 0.01, "H5": 0.06, "H6": 0.5, "H7": 0.04, "H8": 0.0, "H9": 0.08, "H10": 0.08, "H11": 0.04, "H12": 0.02, "H13": 0.51, "H14": 0.0, "H15": 0.04, "H16": 0.01, "H17": 0.06, "H18": 0.1, "O1": -1.25, "O2": -1.15, "O3": -1.22}, "mean_basin_volumes_Å3": {"C": 9.0, "H": 6.4, "O": 15.7, "N": 13.0, "S": 30.4}}, "ground_state": {"method": "r²SCAN+rVV10", "program": "our DFT code", "energy_above_hull_meV_per_atom": 151, "magnetic_order": "none"}, "notes_on_the_results": {"notes": ["The basins leave out 3% of the cell, where the density is under 0.001 electrons per bohr³.", "The remaining notes are on the crystal's structure and ground state.", "The crystal's relaxation moved far from the starting structure.", "Its cell's b ends 7% shorter than in the measured structure from which it began. The calculation leaves out thermal and zero-point expansion."]}, "run_times": {"this_property": ["Our DFT code, r²SCAN+rVV10 single point with Bader charges (76 atoms, 72 k-points): 75 s on 16 vCPUs (Intel Xeon)."]}}